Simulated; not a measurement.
{"step": "CH3N(C)CH2CN(CH3)CH3* + O* → CH3N(C)CH2CN(CH2)CH3* + OH*", "face": "Ni(111)", "about": "Part of a network of reactions for the thermal atomic layer deposition of Ni on itself. The slab was cut from the crystal at rev-vdW-DF2's lattice (a = 3.497 Å), and is 6.1 Å thick, with its lowest 50% of atoms held. It's a magnet in rev-vdW-DF2, with up to 0.7 μB on an atom, and the learned potentials that proposed its structures take no spin. In rev-vdW-DF2's tests of this slab with Cl, CO and an adatom, a finer k-mesh than the energies' moved an energy of adsorption by up to 0.01 eV (0.8%), a wider cell (where the site was the same) by 0.007 eV (0.4%), and more held layers by 0.01 eV (0.6%), where the percentages are of those energies' mean size. r²SCAN+rVV10 makes the clean slab a stronger magnet than rev-vdW-DF2 does (0.81 μB an atom against 0.65), and can stand apart on it: counted from CH₄ and H₂, it puts a C atom 0.48 eV higher, against at most 0.13 on the pure metals without spin.", "method": "Plane-wave PAW DFT in our DFT code. rev-vdW-DF2 made the structures and vibrations, from starts that learned potentials proposed, and r²SCAN+rVV10, optB88-vdW and RPBE are single points on those structures. optB88-vdW is close kin to rev-vdW-DF2, so their agreement shows little, and RPBE has no dispersion, so it binds large fragments too weakly. A star marks what is adsorbed. Each fragment is alone in its cell on a clean face, where a film that grows is crowded and rough. Energies are electronic, with no zero-point energy unless they say so. The slab is Ni64, with its lowest 32 atoms held, in a cell of 0.85 nm² by 25 Å, with a dipole correction. Its k-mesh is 2×2 shifted for structures and 3×3 shifted for energies, which are extrapolated from a Gaussian smearing of 0.2 eV. Each energy had a search for lower electronic states. rev-vdW-DF2's also tested for a magnet, and the other methods have spin only where it found one. Wavenumbers are with the slab held still, so by the reduced mass the stretch of a bond to one of its atoms is too low, by up to about half where that atom is much the lighter. Reactants and products are each at their lowest found, and apart, from runs that aren't among those timed here. Atoms count as bonded within 1.22 times the sum of their covalent radii plus 0.1 Å, and hollows of different stacking aren't told apart.", "search": "The learned potential PET-MAD began 18 scans and 40 guesses with the bonds half made, and refined the lowest, which it also tried at 24 other places. Another learned potential climbed from 32 copies of the lowest tops. DFT tried 4 of the lowest paths, and a lower one may exist. Moves between sites and conformers are taken to be faster than the step. One calculator jumped between all these structures, which is the likely cause of any warning on its trajectory's energy.", "known_errors": ["Against 15 barriers of small molecules on Ru, Rh, Ir and NiAl, derived from measurements (three are those of functionals that match molecular beams, one of them RPBE), the mean absolute error was 0.41 eV (46% of the mean size) in rev-vdW-DF2, 0.50 (55%) in r²SCAN+rVV10, 0.35 (39%) in optB88-vdW and 0.16 (18%) in RPBE. On average rev-vdW-DF2 put the 7 from the gas 0.56 eV (77%) too low, the 5 splittings on the surface 0.29 eV (31%) too low and the 3 recombinations 0.28 eV (22%) too high. In rev-vdW-DF2, 29 differences between them of over 0.2 eV (0.87 on average) were 58% off, and 86% had the right sign. So rev-vdW-DF2 missed our pass mark (0.2 eV and 25%, with differences under 50% off and 85% right in sign). RPBE met it. Trends between faces are barely tested. No measured case had a halogen, a precursor or a large ligand, or was on Mo or a silicide.", "A random 162 steps were searched again on PET-MAD alone, about three times as hard and from another seed. In rev-vdW-DF2 its top was over 0.1 eV lower (about 14% of a typical barrier) in 24, and that much higher in 11. Only 10 of the lower ones were converged saddles that lead to the products, and those were at most 0.5 eV lower.", "As a test of the program alone, VASP made r²SCAN+rVV10 single points on the same structures for 1099 steps of smaller fragments without spin. Its barriers differed from our DFT code's by a mean 0.004 eV (0.6% of their mean size), and by at most 0.03."], "outcome": "The top is a saddle that was converged on DFT's forces, with a negative curvature along its mode. DFT relaxations from its two sides gave the structures before and after it. Those could stop at 0.05 eV/Å, so either may be a shelf and no true minimum.", "top_above_the_reactants_eV": {"rev-vdW-DF2": 1.42, "r²SCAN+rVV10": 1.31, "optB88-vdW": 1.44, "RPBE": 1.24, "range": "0.20 eV, 15% of their mean size (0.13 eV without RPBE)"}, "reaction_energy_eV": {"rev-vdW-DF2": 0.14, "r²SCAN+rVV10": 0.02, "optB88-vdW": 0.18, "RPBE": 0.25, "range": "0.23 eV, 156% of their mean size (0.16 eV without RPBE)", "signs": "too near zero to tell"}, "rates": {"about": "By transition-state theory, at kT/h over the highest in free energy of the top and the two sides, with no tunnelling, diffusion or count of equivalent paths. Where two fragments meet, a constant is per site, and is to be multiplied by both coverages. The adsorbate's atoms vibrate harmonically on a rigid slab, with imaginary modes and those under 50 cm⁻¹ raised to that, which understates the entropy of what is loosely bound.", "°C": [200, 300, 400], "forward": {"rev-vdW-DF2_zero_point_change_to_the_top_eV": -0.17, "rev-vdW-DF2_prefactor_over_the_top_at_300_°C_per_s": "4.2e+13", "log10_rate_constant_per_s": {"rev-vdW-DF2": [0.1, 2.6, 4.3], "r²SCAN+rVV10": [1.3, 3.5, 5.1], "optB88-vdW": [0.0, 2.5, 4.2], "RPBE": [2.1, 4.1, 5.6], "range": [2.1, 1.6, 1.4], "range_without_RPBE": [1.3, 1.0, 0.9]}}, "backward": {"rev-vdW-DF2_zero_point_change_to_the_top_eV": -0.11, "rev-vdW-DF2_prefactor_over_the_top_at_300_°C_per_s": "2.6e+13", "log10_rate_constant_per_s": {"rev-vdW-DF2": [0.9, 3.1, 4.6], "r²SCAN+rVV10": [0.9, 3.1, 4.6], "optB88-vdW": [1.2, 3.4, 4.9], "RPBE": [4.0, 5.7, 6.8], "range": [3.1, 2.6, 2.2], "range_without_RPBE": [0.3, 0.3, 0.3]}}}, "in_rev-vdW-DF2": {"apart": {"CH3N(C)CH2CN(CH3)CH3*": "C to 3 Ni; C to 2 Ni; N to 1 Ni", "O*": "O to 3 Ni", "CH3N(C)CH2CN(CH2)CH3*": "C to 3 Ni; C to 2 Ni; N to 1 Ni; C to 1 Ni", "OH*": "O to 3 Ni"}, "along_the_path": {"before": {"eV_against_the_top_on_the_structures_mesh": -1.05, "parting_C12–H13_Å": 1.1, "forming_H13–O20_Å": 2.26, "bonded": "C to 3 Ni; C to 1 Ni; O to 3 Ni"}, "top": {"eV_against_the_top_on_the_structures_mesh": 0.0, "parting_C12–H13_Å": 1.47, "forming_H13–O20_Å": 1.19, "bonded": "C to 3 Ni; C to 1 Ni (×2); O to 3 Ni"}, "after": {"eV_against_the_top_on_the_structures_mesh": -0.8, "parting_C12–H13_Å": 3.28, "forming_H13–O20_Å": 0.97, "bonded": "C to 3 Ni; C to 1 Ni (×2); O to 3 Ni"}}, "at_the_top": {"bonds_to_the_slab_Å": {"C1–Ni(s)": [1.84, 1.85, 1.9], "C10–Ni(s)": [1.87], "C12–Ni(s)": [2.15], "O20–Ni(s)": [1.92, 1.93, 2.02]}, "own_bonds_Å": {"C1–N2": 1.35, "N2–C3": 1.46, "N2–C7": 1.47, "C7–C10": 1.54, "C10–N11": 1.33, "N11–C12": 1.45, "N11–C16": 1.47, "H13–O20": 1.19}, "bader_charge_e": -1.05, "bader_charges_e": {"C1": 0.08, "N2": -1.07, "C3": 0.32, "C7": 0.33, "C10": 0.37, "N11": -1.12, "C12": 0.01, "C16": 0.32, "O20": -1.03}, "work_function_eV": {"clean": 5.33, "with_it": 3.25}, "d_band_centre_of_the_bonded_atoms_when_clean_eV": -1.46, "moment_of_the_cell_μB": {"clean": 41.45, "with_it": 39.4}, "largest_move_of_a_slab_atom_Å": 0.24, "wavenumbers_cm-1": "1303i 65 81 86 107 135 166 176 228 256 263 284 315 340 375 394 429 453 468 508 519 569 576 647 823 860 934 982 1011 1026 1055 1081 1089 1113 1142 1149 1179 1230 1284 1299 1348 1365 1380 1392 1417 1427 1430 1449 1464 1486 2688 2899 2908 2947 2976 2990 2997 3028 3036 3060", "structure_Å": "C1 0.00 0.00 1.21; N2 -0.35 -0.11 2.50; C3 -0.61 1.09 3.31; H4 -1.67 1.40 3.22; H5 0.02 1.90 2.93; H6 -0.37 0.89 4.36; C7 -1.09 -1.33 2.87; H8 -1.21 -1.30 3.96; H9 -0.46 -2.20 2.60; C10 -2.42 -1.43 2.11; N11 -3.51 -1.63 2.86; C12 -4.83 -1.54 2.28; H13 -4.96 -2.88 1.70; H14 -5.01 -0.49 1.93; H15 -5.60 -1.74 3.03; C16 -3.48 -2.01 4.28; H17 -2.60 -2.61 4.52; H18 -3.52 -1.13 4.93; H19 -4.37 -2.63 4.47; O20 -4.94 -4.01 1.32; Ni(s) 1.25 0.80 0.11; Ni(s) 0.03 -1.38 0.00; Ni(s) -1.23 0.82 0.01; Ni(s) -2.45 -1.35 0.24; Ni(s) -4.95 -1.35 0.13; Ni(s) -4.93 -5.61 0.08; Ni(s) -6.25 -3.51 0.00; Ni(s) -3.62 -3.53 0.01"}}, "run_times": ["a search for a fragment's poses with the learned potential PET-MAD (83 atoms): 791 s on 16 vCPUs (Intel Xeon).", "a search for a step's saddles with the learned potential PET-MAD (84 atoms): 1,774 s on 16 vCPUs (AMD EPYC).", "rev-vdW-DF2 search for a saddle and its ends in our DFT code, with the learned potential PET-MAD choosing the steps, 2 runs (84 atoms): 782 to 2,563 s each on 16 vCPUs (AMD EPYC, Intel Xeon).", "rev-vdW-DF2 relaxation of a slab in our DFT code (64 atoms): 78 s on 16 vCPUs (AMD EPYC).", "rev-vdW-DF2 single point on a slab in our DFT code, with a search for lower electronic states, 3 runs (64 to 84 atoms): 123 to 509 s each on 16 vCPUs (AMD EPYC, Intel Xeon).", "r²SCAN+rVV10 single point on a slab in our DFT code, with a search for lower electronic states, 2 runs (64 to 84 atoms): 607 to 859 s each on 16 vCPUs (AMD EPYC).", "optB88-vdW single point on a slab in our DFT code, with a search for lower electronic states, 2 runs (64 to 84 atoms): 187 to 463 s each on 16 vCPUs (AMD EPYC, Intel Xeon).", "RPBE single point on a slab in our DFT code, with a search for lower electronic states, 2 runs (64 to 84 atoms): 135 to 187 s each on 16 vCPUs (AMD EPYC, Intel Xeon).", "searches for saddles and their ends with a learned potential, and not DFT (84 atoms): 9 s on one shared H100.", "rev-vdW-DF2 force constants of an adsorbate by finite differences in our DFT code, 4 runs (84 atoms): 740 to 1,601 s each on 16 vCPUs (AMD EPYC, Intel Xeon)."]}